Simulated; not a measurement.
{"formula": "C18H30F2O2P2", "space_group": "P-1", "property": "relaxed structure and formation energy", "method": {"name": "r²SCAN+rVV10", "program": "dft", "known_error": "On molecular and organic crystals with hydrogen in our tests, none with a Hubbard U, it put 14 formation energies 0.1 eV per atom below their measured enthalpies, and made volumes 5% too small, on average. Its competing phases and elements may have used any of our builds. Put on one zero, their energies agreed within 0.13 meV per atom in nine of ten, but about one magnetic run in fifty ended in another state."}, "notes": ["The hull is built from a list of measured and predicted phases of these elements, in the same method. Most of those were relaxed by a learned potential and then loosely by DFT, which in a few left the potential's cell as it was.", "The formation energy leaves out zero-point energy, which matters with so much hydrogen.", "The cohesive energy is relative to free atoms, and not to free molecules.", "An organic compound can lie far above the hull and still keep, since its bonds change only over high barriers.", "The groups are judged by their atoms' distances, and leave out bonds to metals.", "A label such as C1 counts that element's sites, in the structure's order.", "The formation energy is relative to graphite, H₂ molecules, black P (measured enthalpies usually start from red P or else from white P, which lies higher), O₂ molecules and F₂ molecules.", "Our list of phases has no other structure of this formula, so none was compared.", "In a crystal of molecules, the gap in r²SCAN+rVV10 was typically 35 to 45% narrower than by G₀W₀ in our tests."], "values": {"formation_energy_eV_per_atom": -0.263, "energy_above_hull_meV_per_atom": 159, "cohesive_energy_eV_per_atom": 4.4, "band_gap_eV": 3.18, "gap_is_direct": false, "least_direct_gap_eV": 3.2, "density_g_per_cm3": 1.38, "volume_Å3_per_atom": 8.46, "magnetic_order": "none", "covalent_groups_of_non_metals_per_formula_unit": {"C18H30F2O2P2": 1}, "dimensions_of_bonding": 0, "is_polar": false, "nearest_neighbours_Å": {"H–O": 0.98, "C–H": 1.09, "C–F": 1.35, "C–O": 1.35, "C–C": 1.39, "C–P": 1.83}, "neighbours": {"C1, C6, C7 and C9": "3 H at 1.09 Å and 1 C at 1.52 to 1.53 Å", "C2": "1 O at 1.35 Å and 2 C at 1.39 and 1.41 Å", "C3": "2 C at 1.39 and 1.41 Å (117° apart) and 1 P at 1.83 Å", "C4": "1 F at 1.35 Å and 2 C at 1.39 Å", "C5 and C8": "1 H at 1.09 to 1.10 Å, 2 C at 1.52 to 1.53 Å (C–C–C 112°) and 1 P at 1.85 to 1.86 Å", "H1, H2, H3, H5, H6, H7, H8, H9, H10, H11, H12, H13, H14 and H15": "1 C at 1.09 to 1.10 Å", "H4": "1 O at 0.98 Å", "P": "3 C (1 at 1.83, 1 at 1.85 and 1 at 1.86 Å)", "O": "1 H at 0.98 Å and 1 C at 1.35 Å", "F": "1 C at 1.35 Å"}, "lowest_mixture_of_other_formulas": [{"formula": "CH4", "space_group": "I-43m", "share_of_atoms": 0.571, "formation_energy_eV_per_atom": -0.258, "structure_is_from": "the Materials Project"}, {"formula": "C", "share_of_atoms": 0.186}, {"formula": "C4H12P2O3", "space_group": "C2/c", "share_of_atoms": 0.173, "formation_energy_eV_per_atom": -0.635, "structure_is_from": "OQMD"}, {"formula": "POF3", "space_group": "P-3m1", "share_of_atoms": 0.062, "formation_energy_eV_per_atom": -2.673, "structure_is_from": "Alexandria"}, {"formula": "P", "share_of_atoms": 0.008}], "energy_above_that_mixture_meV_per_atom": 159}, "structure": {"cell": {"a": 6.894, "b": 8.372, "c": 8.492, "alpha": 95.32, "beta": 101.61, "gamma": 105.68}, "sites": [["C", "2i", 0.0457, 0.457, 0.2804], ["C", "2i", 0.0584, 0.0789, 0.6624], ["C", "2i", 0.0849, 0.0831, 0.3784], ["C", "2i", 0.1381, 0.156, 0.5411], ["C", "2i", 0.24, 0.4086, 0.2657], ["C", "2i", 0.3344, 0.488, 0.1331], ["C", "2i", 0.3907, 0.9485, 0.1759], ["C", "2i", 0.4285, 0.1365, 0.2248], ["C", "2i", 0.419, 0.797, 0.6105], ["H", "2i", 0.0145, 0.5905, 0.6183], ["H", "2i", 0.077, 0.5921, 0.831], ["H", "2i", 0.0797, 0.5938, 0.2999], ["H", "2i", 0.0718, 0.0981, 0.8928], ["H", "2i", 0.2315, 0.4384, 0.0126], ["H", "2i", 0.2883, 0.9017, 0.0545], ["H", "2i", 0.2771, 0.8322, 0.6097], ["H", "2i", 0.3549, 0.4501, 0.3815], ["H", "2i", 0.319, 0.8772, 0.2616], ["H", "2i", 0.3623, 0.6237, 0.1555], ["H", "2i", 0.3762, 0.6605, 0.5815], ["H", "2i", 0.4834, 0.4668, 0.1322], ["H", "2i", 0.4904, 0.2019, 0.1312], ["H", "2i", 0.4849, 0.8508, 0.5138], ["H", "2i", 0.4626, 0.0786, 0.8238], ["P", "2i", 0.1737, 0.1779, 0.2096], ["O", "2i", 0.1278, 0.1662, 0.8152], ["F", "2i", 0.2757, 0.3105, 0.5893]], "relaxed_in": "r²SCAN+rVV10", "before_relaxation": {"source": "a measured one from the Crystallography Open Database", "space_group": "P-1", "cell": {"a": 7.226, "b": 8.486, "c": 8.626, "alpha": 95.31, "beta": 99.92, "gamma": 105.63}, "sites": [["C", "2i", 0.0476, 0.4483, 0.2783], ["C", "2i", 0.0594, 0.0735, 0.658], ["C", "2i", 0.0831, 0.0819, 0.3799], ["C", "2i", 0.1355, 0.1492, 0.5394], ["C", "2i", 0.2321, 0.4014, 0.2634], ["C", "2i", 0.3271, 0.4809, 0.1339], ["C", "2i", 0.3811, 0.9479, 0.1817], ["C", "2i", 0.4148, 0.133, 0.2247], ["C", "2i", 0.4374, 0.7978, 0.6197], ["H", "2i", 0.0071, 0.6029, 0.6386], ["H", "2i", 0.0463, 0.5887, 0.8205], ["H", "2i", 0.079, 0.5663, 0.3034], ["H", "2i", 0.091, 0.094, 0.868], ["H", "2i", 0.2368, 0.4443, 0.0332], ["H", "2i", 0.288, 0.9083, 0.0828], ["H", "2i", 0.3144, 0.8167, 0.6291], ["H", "2i", 0.3261, 0.4374, 0.3653], ["H", "2i", 0.331, 0.8914, 0.2639], ["H", "2i", 0.36, 0.5991, 0.1582], ["H", "2i", 0.419, 0.6811, 0.5964], ["H", "2i", 0.4441, 0.4494, 0.1287], ["H", "2i", 0.4739, 0.1859, 0.1415], ["H", "2i", 0.4854, 0.8518, 0.5355], ["H", "2i", 0.497, 0.0727, 0.8286], ["P", "2i", 0.1737, 0.1747, 0.2124], ["O", "2i", 0.1297, 0.1567, 0.8088], ["F", "2i", 0.2721, 0.2989, 0.5847]]}}, "measured": ["Measured at 291 K: a = 7.226 Å, b = 8.486 Å, c = 8.626 Å, α = 95.31°, β = 99.92° and γ = 105.63° (Inorganica Chimica Acta 424, 275, 2015; COD 1518924). The relaxed volume is 8.0% smaller. In the measured cell, the relaxed fractional coordinates put every atom but H within 0.15 Å of its measured place, and every H within 0.36 Å. A measured place of H is often rough, above all where it was found with X-rays, which hardly see H and put it too near the atom that it is bonded to."], "notes_on_the_results": {"notes": ["DFT reaches this structure both by itself and after a learned potential has taken the relaxation's first steps. No distortion of lower symmetry was looked for, except any that an order of spins or orbitals brings, so the crystal may be unstable against one.", "Its volume ends 8% smaller than in the measured structure from which it began. The calculation leaves out thermal and zero-point expansion.", "The strongest bonds, judged by their lengths, form separate C₁₈H₃₀P₂O₂F₂ groups, and the shortest contact between those is H–H at 2.28 Å. Between atoms other than H it is C–F at 3.14 Å.", "No moments survive from a start with parallel spins.", "The band gap is indirect, from the zone-boundary point k = (0.5, 0, −0.5) to the zone-boundary point k = (−0.5, 0.5, 0.5). The least direct gap lies at a point near k = (−0.5, 0.18, 0.4). Here k is in the reciprocal axes of the conventional cell."]}, "run_times": {"relaxation_and_ground_state": ["The learned potential PET-MAD, first guess at the structure, which DFT may not use (54 atoms): 34 s on 4 vCPUs (AMD EPYC).", "r²SCAN+rVV10 single point, 2 runs (54 atoms, 24 k-points, spin-polarised): 14 s each on 16 vCPUs (AMD EPYC).", "r²SCAN+rVV10 relaxation, 4 runs (54 atoms): from 12 s (18 k-points, 6 steps) to 54 s (24 k-points, 13 steps) on 16 vCPUs, summing to 97 s.", "r²SCAN+rVV10 single point with band energies, 3 runs (54 atoms, 24 k-points): from 8 s (bands at 15 k-points) to 21 s (bands at 94 k-points) on 16 vCPUs, summing to 44 s.", "Together these used 47 vCPU-minutes."]}}